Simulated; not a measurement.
{"formula": "Mg2ZrPd2", "space_group": "Cmmm", "property": "relaxed structure and formation energy", "method": {"name": "r²SCAN", "program": "dft", "known_error": "On alloys and other crystals with few anions or none in our tests, it missed measured formation enthalpies by 0.05 eV per atom and volumes by 1.5% on average. Its competing phases and elements may have used any of our builds. Put on one zero, their energies agreed within 0.13 meV per atom in nine of ten, but about one magnetic run in fifty ended in another state."}, "notes": ["The hull is built from a list of measured and predicted phases of these elements, in the same method. Most of those were relaxed by a learned potential and then loosely by DFT, which in a few left the potential's cell as it was.", "In our tests the cohesive energies of 22 transition metals missed by 0.4 eV per atom on average, and a compound carries its elements' errors in proportion.", "The states at the Fermi level are averaged over about 0.1 eV.", "The formation energy is relative to hcp Mg, ω-Zr (lower in r²SCAN than its usual form) and fcc Pd (ferromagnetic in r²SCAN, unlike the real metal; the moments lower that metal by about 10 meV per Pd atom).", "Our list of phases has no other structure of this formula, so none was compared."], "values": {"formation_energy_eV_per_atom": -0.497, "energy_above_hull_meV_per_atom": 101, "cohesive_energy_eV_per_atom": 3.96, "band_gap_eV": 0.0, "states_at_fermi_level_per_eV_per_atom": 0.68, "unenhanced_sommerfeld_coefficient_mJ_per_K2_per_mol_of_atoms": 1.61, "density_g_per_cm3": 6.16, "volume_Å3_per_atom": 19.02, "magnetic_order": "none", "list_of_orders": [{"order": "parallel spins", "energy_meV_per_magnetic_atom": -2.9}, {"order": "no moments", "energy_meV_per_magnetic_atom": 0}], "dimensions_of_bonding": 3, "is_polar": false, "nearest_neighbours_Å": {"Mg–Pd": 2.74, "Zr–Pd": 2.88}, "neighbours": {"Mg": "4 Pd at 2.74 Å and 6 Mg (2 at 3.04, 2 at 3.21 and 2 at 3.25 Å)", "Zr": "8 Pd at 2.88 Å and 4 Zr (2 at 3.04 and 2 at 3.25 Å)", "Pd": "4 Mg at 2.74 Å, 4 Zr at 2.88 Å and 4 Pd (2 at 3.04 and 2 at 3.25 Å)"}, "shortest_distances_of_other_pairs_Å": {"Mg–Zr": 3.42}, "lowest_mixture_of_other_formulas": [{"formula": "MgZr2Pd2", "space_group": "P4_2/mnm", "share_of_atoms": 0.5, "formation_energy_eV_per_atom": -0.592, "structure_is_by_analogy": true}, {"formula": "Mg2Pd", "space_group": "Fd-3m", "share_of_atoms": 0.3, "formation_energy_eV_per_atom": -0.528, "structure_is_from": "the Materials Project"}, {"formula": "MgPd", "space_group": "Pm-3m", "share_of_atoms": 0.2, "formation_energy_eV_per_atom": -0.717, "structure_is_from": "the Materials Project"}], "energy_above_that_mixture_meV_per_atom": 101}, "structure": {"cell": {"a": 3.255, "b": 19.214, "c": 3.041}, "sites": [["Mg", "4i", 0, 0.178, 0], ["Zr", "2a", 0, 0, 0], ["Pd", "4j", 0, 0.4053, 0.5]], "relaxed_in": "r²SCAN", "before_relaxation": {"source": "a calculated one from the Alexandria database", "space_group": "Cmmm", "cell": {"a": 3.32, "b": 19.027, "c": 3.062}, "sites": [["Mg", "4i", 0, 0.1784, 0], ["Zr", "2a", 0, 0, 0], ["Pd", "4j", 0, 0.4045, 0.5]]}}, "notes_on_the_results": {"notes": ["DFT reaches this structure both by itself and after a learned potential has taken the relaxation's first steps. No distortion of lower symmetry was looked for, except any that an order of spins or orbitals brings, so the crystal may be unstable against one.", "This is the lowest state found from seven collinear starts. The list's distances and energies, per Zr, are from rougher runs with fewer k-points, on the structure to which parallel spins first relaxed. The differences below zero are too small for those runs to tell, and the lowest had no final run."]}, "run_times": {"relaxation_and_ground_state": ["The learned potential PET-MAD, first guess at the structure, which DFT may not use (5 atoms): 9 s on 4 vCPUs (Intel Xeon).", "r²SCAN single point, 12 runs: from 4 s (5 atoms, 336 k-points, light settings) to 23 s (10 atoms, 168 k-points, spin-polarised, light settings) on 4 vCPUs (AMD EPYC), summing to 2.2 min.", "r²SCAN single point, 2 runs (10 atoms, spin-polarised, light settings): 8 s (168 k-points) and 15 s (240 k-points) on 16 vCPUs (AMD EPYC).", "r²SCAN relaxation, 4 runs (5 atoms): from 11 s (384 k-points, 2 steps) to 33 s (384 k-points, 13 steps) on 4 vCPUs (AMD EPYC), summing to 73 s.", "r²SCAN relaxation (5 atoms, 900 k-points, 6 steps): 21 s on 16 vCPUs (Intel Xeon).", "r²SCAN single point with band energies (5 atoms, 528 k-points, bands at 387 k-points): 11 s on 4 vCPUs (AMD EPYC).", "Together these used 27 vCPU-minutes."]}}